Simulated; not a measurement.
{"formula": "Tl2HfSe3", "space_group": "P2_1/m", "property": "point defect", "of": {"defect": "F on Se's site", "site": ["Se", "2e", 0.1307, 0.25, 0.69]}, "method": {"name": "HSE06 supercell at one k-point, with the atoms held where r²SCAN+rVV10 left them after a search in PBEsol, and corrected for its size", "program": "VASP 6.6.1, with our DFT code for the band gap and the permittivities, and pydefect 0.10.1 for the correction"}, "notes": ["Charges from +1 to −1 were calculated, in a supercell of 48 atoms whose images lie 11.3 Å apart. There, at one mean-value k-point, away from Γ, VASP relaxed 14 defect structures with PBEsol, and then, with r²SCAN+rVV10, the best at each charge that the defect held. A relaxation stops, often at its first step in the second functional, once it is predicted to gain under 4 meV more in the first or 8 meV in the second, and that gain is counted. One that runs out of steps may have up to 50 meV left. The size correction (after Kumagai and Oba) uses a static permittivity of 21 to 29 by axis. Of three sites it is on the one that is lowest at a charge of +1, by 0.40 and 0.61 eV in PBEsol. Its other charges were started only there, and on another site its levels may differ.", "Only the nearest neighbours are listed, so longer bonds may be left out.", "A shallow level's depth isn't the hybrid's own, since the model takes its mass and permittivity from the study in r²SCAN.", "The remaining notes are on the crystal's structure and ground state.", "Without spin–orbit coupling, a narrow gap in r²SCAN+rVV10 of a compound of Sb, Te, Hg or Tl can be too wide as well as too narrow.", "With spin–orbit coupling a gap in r²SCAN+rVV10 is usually too narrow, so it needn't be nearer the real one than the gap without."], "caution": "Some of these results are doubtful; see the notes after them.", "values": {"host_band_gap_eV": 1.02, "stable_charges": [1, 0], "transition_levels": [{"charges": "+1/0", "above_valence_band_eV": 1.01, "below_conduction_band_eV": 0.01, "kind": "shallow donor"}]}, "structure": {"cell": {"a": 8.146, "b": 3.882, "c": 10.623, "beta": 97.39}, "sites": [["Tl", "2e", 0.0639, 0.25, 0.1587], ["Tl", "2e", 0.7504, 0.25, 0.5038], ["Hf", "2e", 0.4101, 0.25, 0.8345], ["Se", "2e", 0.1307, 0.25, 0.69], ["Se", "2e", 0.4526, 0.25, 0.2891], ["Se", "2e", 0.6913, 0.25, 0.0139]], "relaxed_in": "r²SCAN+rVV10", "starting_structure": "a measured one from the Crystallography Open Database"}, "ground_state": {"method": "r²SCAN+rVV10", "program": "our DFT code", "energy_above_hull_meV_per_atom": 0, "magnetic_order": "none"}, "notes_on_the_results": {"notes": ["VASP then ran HSE06 on two of the defect's structures and on the perfect cell, with the atoms held. Those are the states that were stable in r²SCAN or might become so, and the hybrid hasn't tested any other charge. The valence-band top is the perfect cell's highest level, moved by r²SCAN's step from its k-point to the true top, and the gap of 1.0 eV is HSE06's by our DFT code. These values leave out spin–orbit coupling, which narrows the ground state's gap by 0.13 eV.", "As the Fermi level rises through the gap, the defect's charge goes from +1 to 0. (+1/0) is shallow: no deeper state of its electron was found, and a hydrogen-like model with a calculated band mass of 0.57 free-electron masses binds it by roughly 0.012 eV. No negative state was found to be stable in the gap.", "Counting from the valence-band top, the study from r²SCAN+rVV10's energies, in the same gap, has (+1/0) shallow, about 0.012 eV from the conduction-band bottom by a hydrogen-like model.", "At a charge of +1, it has 1 Hf at 1.97 Å and 2 Tl at 2.94 Å, where Se had 1 Hf at 2.58 Å and 4 Tl at 3.08 Å (of which 2 Tl are now 3.33 to 3.42 Å away), and lies 0.7 Å off the site.", "At a charge of −1 the extra electrons spread widely from each of the search's usual starting structures that settled in PBEsol, whose conduction band lies too low. A DX centre isn't ruled out."], "on_the_method": {"known_error": "Twenty donors' levels were 0.13 eV from measured ones on average, but the eight deeper than 0.1 eV were 0.3 off and the worst 1.2."}}, "run_times": {"this_property": ["Our DFT code, r²SCAN single point, 2 runs (12 atoms): 16 s (30 k-points) and 35 s (120 k-points) on 4 vCPUs (AMD EPYC).", "Our DFT code, r²SCAN single point with band energies (12 atoms, 72 k-points, bands at 137 k-points): 18 s on 16 vCPUs (AMD EPYC).", "Our DFT code, r²SCAN single point with band energies (12 atoms, 72 k-points, bands at 28 k-points): 30 s on 4 vCPUs (AMD EPYC).", "Our DFT code, HSE06 single point with band energies (12 atoms, 48 k-points, bands at 1 k-point): 3.3 min on 16 vCPUs (AMD EPYC).", "Our DFT code, r²SCAN single point with band energies (12 atoms, 70 k-points, bands at 4 k-points): 19 s on 4 vCPUs (AMD EPYC).", "Our DFT code, r²SCAN DFPT Γ-point phonons, permittivity and Born charges with their ground state (12 atoms, 72 k-points, 270-point k-mesh for the density and further k-points of its own for the field's response): 11 s on one H100 GPU.", "pydefect, finite-size charge corrections, 13 runs: 2 s each on 4 vCPUs (AMD EPYC), summing to 26 s.", "Its runs, timed or not, include those on the perfect crystal, and the semilocal search for the defect's structures."]}}